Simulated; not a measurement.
{"formula": "MnNi", "space_group": "Pm-3m", "property": "phonon-limited electrical resistivity", "method": {"name": "Harmonic phonons and their coupling to each spin's electrons by linear response in PBEsol, without spin–orbit coupling, and then the Boltzmann equation with the spins held in the ground state's order, whose result our own script scales to the converged plasma energies", "program": "dft", "known_error": "It leaves out magnons and disorder of the spins, and in our tests it gave 0.24 to 0.79 times the measured resistivities of seven magnets that are ordered at 300 K, and Fe's current a polarisation of 21%, against 77% measured in a film (arXiv:2412.20531)."}, "notes": ["The mesh of phonons stands for a supercell 12 Å wide.", "The current is shared between the spins by Ziman's formula, as if only phonons scattered, and no collision flipped a spin.", "Magnons and disorder of the spins are left out. They add to the resistivity and mix the two spins' currents, the more so the nearer the ordering temperature is, which isn't calculated here.", "A magnet's phonons are interpolated plainly, with no correction from the mesh for the Fermi surface, which can put λ a fifth or more off.", "These numbers are for spins that are held in order, which can itself make directions differ. If the real crystal orders only below 300 K, or not at all, then at 300 K its current isn't polarised, and any disordered moments may scatter more than the phonons do.", "It's in PBEsol since the DFT code's linear response in r²SCAN doesn't take magnets.", "The remaining notes are on the crystal's structure and ground state.", "r²SCAN can give a metal moments that are too large, or that the real one lacks, and can choose the wrong order.", "r²SCAN's large moments on Mn made several metals' volumes over 5% too large in our tests."], "caution": "Some of these results are doubtful; see the notes after them.", "values": {"resistivity_300K_microohm_cm": 3.2, "current_weighted_mean_free_path_300K_nm": 61, "currents_spin_polarisation_towards_the_majority_percent": 83, "carriers_by_spin": {"majority": {"plasma_energy_eV": 4.1, "states_at_fermi_level_per_eV_per_atom": 0.12, "electron_phonon_coupling_lambda": 0.067, "transport_electron_phonon_coupling": 0.056}, "minority": {"plasma_energy_eV": 3.7, "states_at_fermi_level_per_eV_per_atom": 0.7, "electron_phonon_coupling_lambda": 0.43, "transport_electron_phonon_coupling": 0.47}}}, "structure": {"cell": {"a": 2.921}, "sites": [["Mn", "1a", 0, 0, 0], ["Ni", "1b", 0.5, 0.5, 0.5]], "relaxed_in": "r²SCAN", "starting_structure": "a calculated one from the Materials Project"}, "ground_state": {"method": "r²SCAN", "program": "dft", "energy_above_hull_meV_per_atom": 0, "magnetic_order": "ferromagnetic"}, "notes_on_the_results": {"notes": ["The values aren't for the structure given, but for the one to which it relaxes again in PBEsol, where its volume is 5.3% smaller. The moments within its atoms' spheres are 13% smaller than the ground state's, and its net moment is 4.31 μB per formula unit, against the ground state's 4.81.", "Any mean free path isn't scaled to the converged plasma energies, and its convergence wasn't checked. With an eighth of the points on the mesh for the Fermi surface, the resistivity differs by 5%. For any spin that carries much of the current, the full mesh's density of states is within 3% of the converged one. The phonons' own mesh wasn't refined. The phonons were calculated directly at only some of the wavevectors that would double the primitive cell, so an instability there could be missed. They are only interpolated at q = (0.5, 0, 0) and q = (0.5, 0.5, 0) in the reciprocal axes of the cell that is given."]}, "run_times": {"this_property": ["PBEsol single point (2 atoms, 500 k-points, spin-polarised): 1 s on 4 vCPUs (AMD EPYC).", "PBEsol relaxation, 2 runs (2 atoms, spin-polarised): 8 s (3,456 k-points, 5 steps) and 24 s (8,192 k-points, 4 steps) on 4 vCPUs (AMD EPYC).", "PBEsol DFPT electron–phonon coupling with its ground state and Boltzmann resistivity (2 atoms, 1,458 k-points, 54-point q-mesh, 27,648-point fine k- and q-mesh, spin-polarised): 3.0 min on 16 vCPUs (Intel Xeon).", "Together these used 50 vCPU-minutes."]}}